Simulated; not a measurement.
{"formula": "CsI", "space_group": "Pm-3m", "property": "the gap's shift by zero-point motion and by warming, and its slope", "method": {"name": "the gap with temperature, starting from the crystal as relaxed in r²SCAN+rVV10", "program": "VASP 6.6.1; our DFT code; the learned potential PET-OMAD; the learned potential PET-MAD", "settings": {"functional": "r2SCAN"}, "run_in": "r²SCAN", "by_quantity": ["band gap: r²SCAN+rVV10's gap plus its shift to 300 K, by r²SCAN's harmonic phonons, and in part a learned potential's expansion of a structure that it relaxed and DFT didn't", "slope of the gap with temperature, zero-point shift of the gap: r²SCAN's harmonic phonons, and in part a learned potential's expansion of a structure that it relaxed and DFT didn't"], "in_general": "Second-order perturbation theory (Allen, Heine and Cardona, non-adiabatic) shifts the ground state's band edges by PBEsol's or r²SCAN's harmonic phonons, corrected for long polar waves. Thermal expansion comes from a learned potential, which relaxes the crystal itself, and its effect from the ground state's method. Anharmonicity, spin–orbit coupling and excitons are omitted. PBE's zero-point shifts mostly lie within 25% of measured ones (Miglio and others, 2020), and slopes are usually too gentle. A run that names no functional takes r²SCAN where the tool allows that for the crystal, and otherwise PBEsol. In our tests on 15 crystals, r²SCAN's zero-point shifts were 40% over measured ones at the median. PBEsol's shifts are ABINIT's or Quantum ESPRESSO 7.5's, with our own pseudopotentials. r²SCAN's are VASP's, from displaced supercells. Our scripts join the sums and work out α, the expansion, supercells' force constants and, outside ABINIT, the longest waves."}, "caution": "Some of these results are doubtful; see the notes after them.", "structure": {"cell": {"a": 4.537}, "sites": [["Cs", "1a", 0, 0, 0], ["I", "1b", 0.5, 0.5, 0.5]], "relaxed_in": "r²SCAN+rVV10", "starting_structure": "a measured one from the Crystallography Open Database"}, "values": {"zero-point_shift_of_the_gap_with_r²SCAN's_phonons_in_meV": -106, "shift_of_the_gap_at_300_K_from_the_static_crystal's_with_r²SCAN's_phonons_in_meV": -443, "change_of_the_gap_with_temperature_near_300_K_with_r²SCAN's_phonons_in_meV/K": -1.45, "change_of_the_gap_with_temperature_near_300_K_at_a_fixed_lattice_with_r²SCAN's_phonons_in_meV/K": -0.897, "zero-point_shift_of_the_gap_at_a_fixed_lattice_with_r²SCAN's_phonons_in_meV": -115, "shift_of_the_gap_at_300_K_at_a_fixed_lattice_with_r²SCAN's_phonons_in_meV": -336, "band_gap_at_300_K_with_r²SCAN's_phonons_in_eV": 4.08, "Fröhlich_coupling_α_of_the_more_strongly_coupled_carrier_with_r²SCAN's_phonons": 5.9}, "notes_on_the_results": {"notes": ["The gap with temperature, by the non-adiabatic theory of Allen, Heine and Cardona in VASP, with r²SCAN's electrons and harmonic phonons in the ground state's own cell. Between the ground state's band edges this calculation has a gap of 4.59 eV.", "At a fixed lattice, zero-point motion moves the valence edge (at M) by +74 meV and the conduction edge (at Γ) by −41, and so the gap by −115. At 300 K these are +250, −86 and −336 meV.", "For comparison, the long-range field of polar phonons alone would bind a hole by 67 meV (α = 5.9, with ⟨√m⟩² = 1.3 electron masses), and an electron by 45 meV (α = 3.9, with ⟨√m⟩² = 0.55 electron masses). That is Fröhlich's αħω, with ε∞ = 3.2, ε₀ = 6.2 and a mean polar phonon of 12 meV. The Born charges and ε∞ are by perturbation theory in our DFT code, with r²SCAN.", "The phonons' mean energy is 7 meV. The atoms' root mean square displacements along one axis at 0 and 300 K are, in pm: I 5.1 and 15.9; Cs 5.2 and 16.9.", "The thermal expansion is by the quasi-harmonic approximation to first order, in the learned potential PET-OMAD, on a structure that the potential relaxed and DFT didn't. Put on the ground state's own cell, it changes the volume by +0.57% at 0 K and +5.01% at 300 K. In r²SCAN+rVV10 that moves the gap by +9 and −107 meV, with a slope of −0.553 meV/K near 300 K. A second learned potential, PET-MAD, gives its own expansion, likewise of a structure that it relaxed, by which the gap in r²SCAN+rVV10 moves by +8 and −78 meV, with a slope of −0.476 meV/K. Such potentials' expansions are typically 10 to 20% off measurement.", "In all, the gap lies −106 meV from the static crystal's at 0 K, and −443 meV at 300 K. Near 300 K it changes by −1.450 meV/K: −0.897 by vibrations and −0.553 by expansion. With r²SCAN+rVV10's static gap of 4.53 eV, that leaves 4.08 eV at 300 K.", "The phonons were calculated in one supercell, of 54 atoms and with one wave vector for its electrons, and interpolated to a mesh of 28×28×28, with a correction for longer polar waves. Halving that mesh moves the shifts at 0 and 300 K by 21 and 19 meV, and the slope by 0.16 meV/K, so they are rough. A hole couples so strongly that it may well trap itself, which this theory leaves out. The sum's broadening, of 20 meV, makes the polar phonons' part of the slope a tenth or two too steep. Spin–orbit coupling is left out, which with I can change an edge and its shift."], "on_the_method": {"caveats": ["The phonons were calculated in one supercell, of 54 atoms and with one wave vector for its electrons, and interpolated to a mesh of 28×28×28, with a correction for longer polar waves. Halving that mesh moves the shifts at 0 and 300 K by 21 and 19 meV, and the slope by 0.16 meV/K, so they are rough.", "A hole couples so strongly that it may well trap itself, which this theory leaves out.", "A second learned potential, PET-MAD, gives its own expansion, likewise of a structure that it relaxed, by which the gap in r²SCAN+rVV10 moves by +8 and −78 meV, with a slope of −0.476 meV/K. Such potentials' expansions are typically 10 to 20% off measurement."]}}, "run_times": {"this_calculation": ["Our DFT code, r²SCAN single point (2 atoms, 5×5×5 k-mesh): 2 s on 4 vCPUs (Intel Xeon).", "Our DFT code, r²SCAN DFPT permittivity and Born charges with their ground state (2 atoms, 5×5×5 k-mesh, 6×6×6 k-mesh for the field's response in a reduced basis): 13 s on 4 vCPUs (Intel Xeon).", "The learned potential PET-OMAD, relaxation, and quasi-harmonic phonons in supercells (2-atom unit cell): 19 s on 4 vCPUs (AMD EPYC).", "Our DFT code, r²SCAN+rVV10 single point, 7 runs (2 atoms, 500 k-points): 2 to 3 s each on 4 vCPUs (Intel Xeon), summing to 20 s.", "Our DFT code, r²SCAN+rVV10 single point with band energies, 11 runs (2 atoms, 5×5×5 k-mesh): from 2 s (bands at 19 k-points) to 19 s (bands at 3 k-points) on 4 vCPUs (Intel Xeon), summing to 53 s.", "The learned potential PET-MAD, relaxation, and quasi-harmonic phonons in supercells (2-atom unit cell): 22 s on 4 vCPUs (AMD EPYC)."]}}